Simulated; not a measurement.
{"series": "ZrBr2* + H* → ZrBr* + HBr*, on the clean faces of conductors", "what_changes": "the face", "about": "These values are gathered from the members' own records, and the series may have further members that aren't given here. A pair of members is compared in the methods that have both. The methods disagree on it if two put it in opposite orders, each by more than any stated margin, and it's otherwise too close to tell if one is within that margin. Signs are counted likewise. A percentage is null where the mean size is within the margin. Agreement between methods doesn't show that they're right.", "quantities": [{"quantity": "the reaction's energy, in eV", "methods_and_checks": ["Plane-wave PAW DFT. rev-vdW-DF2 made the structures and vibrations, from starts that learned potentials proposed, and r²SCAN+rVV10, optB88-vdW and RPBE are single points on those structures. optB88-vdW is close kin to rev-vdW-DF2, so their agreement shows little, and RPBE has no dispersion, so it binds large fragments too weakly. A star marks what is adsorbed. Each fragment is alone in its cell on a clean face, where a film that grows is crowded and rough. Energies are electronic, with no zero-point energy unless they say so. Against 9 binding energies of H, O and small molecules on Ru, Rh and Ir, derived from measurements, the mean absolute error was 0.33 eV (29% of the mean size) in rev-vdW-DF2, 0.49 (43%) in r²SCAN+rVV10, 0.33 (29%) in optB88-vdW and 0.29 (25%) in RPBE. In rev-vdW-DF2, all of them were too strong. RPBE's error is mostly that of NH₃ and two alkanes, which it binds too weakly or not at all. In rev-vdW-DF2, 7 differences between them of over 0.2 eV (0.61 on average) were 25% off, and 100% had the right sign. So rev-vdW-DF2 missed our pass mark (0.2 eV and 25%, with differences under 50% off and 85% right in sign). Trends between faces are barely tested. No measured case had a halogen, a precursor or a large ligand, or was on Mo or a compound. In all 26 whole reactions that were checked against tabulated enthalpies (of metal halides, carbonyls and RuO₄), all four methods put the way from the gaseous precursor to the film too far uphill, by a mean 1.6 to 1.9 eV a molecule (47% to 57% of the mean size). Their spread doesn't show this error, and how it's shared among the steps is unknown."], "members": [{"member": "D0₂₃-ZrAl₃(110)", "rev-vdW-DF2": 2.0, "r²SCAN+rVV10": 2.16, "optB88-vdW": 2.03, "RPBE": 1.78}, {"member": "ZrSi₂(021)", "rev-vdW-DF2": 2.07, "r²SCAN+rVV10": 2.25, "optB88-vdW": 2.08, "RPBE": 1.89}], "agreement": {"margin": 0.05, "all methods but RPBE": {"on_each_member's_sign": {"agree": 2, "disagree": 0}, "on_each_pair's_order": {"agree": 0, "disagree": 0, "too_close_to_tell": 1}}, "all methods": {"on_each_member's_sign": {"agree": 2, "disagree": 0}, "on_each_pair's_order": {"agree": 0, "disagree": 0, "too_close_to_tell": 1}}, "r²SCAN+rVV10 against rev-vdW-DF2": {"on_each_member's_sign": {"agree": 2, "disagree": 0}, "on_each_pair's_order": {"agree": 1, "disagree": 0}, "mean_difference": 0.17, "mean_absolute_difference_as_percent_of_the_mean_size": 8.4, "mean_absolute_difference_in_changes_between_members_as_percent_of_their_mean_size": 28.6}, "optB88-vdW against rev-vdW-DF2": {"on_each_member's_sign": {"agree": 2, "disagree": 0}, "on_each_pair's_order": {"agree": 0, "disagree": 0, "too_close_to_tell": 1}, "mean_difference": 0.02, "mean_absolute_difference_as_percent_of_the_mean_size": 1.0, "mean_absolute_difference_in_changes_between_members_as_percent_of_their_mean_size": 28.6}, "RPBE against rev-vdW-DF2": {"on_each_member's_sign": {"agree": 2, "disagree": 0}, "on_each_pair's_order": {"agree": 1, "disagree": 0}, "mean_difference": -0.2, "mean_absolute_difference_as_percent_of_the_mean_size": 9.8, "mean_absolute_difference_in_changes_between_members_as_percent_of_their_mean_size": 57.1}}}, {"quantity": "the barrier, as the rise from the reactants to the highest of them, the top and the products, in eV", "methods_and_checks": ["Plane-wave PAW DFT. rev-vdW-DF2 made the structures and vibrations, from starts that learned potentials proposed, and r²SCAN+rVV10, optB88-vdW and RPBE are single points on those structures. optB88-vdW is close kin to rev-vdW-DF2, so their agreement shows little, and RPBE has no dispersion, so it binds large fragments too weakly. A star marks what is adsorbed. Each fragment is alone in its cell on a clean face, where a film that grows is crowded and rough. Energies are electronic, with no zero-point energy unless they say so. Against 15 barriers of small molecules on Ru, Rh, Ir and NiAl, derived from measurements (three are those of functionals that match molecular beams, one of them RPBE), the mean absolute error was 0.41 eV (46% of the mean size) in rev-vdW-DF2, 0.50 (55%) in r²SCAN+rVV10, 0.35 (39%) in optB88-vdW and 0.16 (18%) in RPBE. On average rev-vdW-DF2 put the 7 from the gas 0.56 eV (77%) too low, the 5 splittings on the surface 0.29 eV (31%) too low and the 3 recombinations 0.28 eV (22%) too high. In rev-vdW-DF2, 29 differences between them of over 0.2 eV (0.87 on average) were 58% off, and 86% had the right sign. So rev-vdW-DF2 missed our pass mark (0.2 eV and 25%, with differences under 50% off and 85% right in sign). RPBE met it. Trends between faces are barely tested. No measured case had a halogen, a precursor or a large ligand, or was on Mo or a silicide. In all 26 whole reactions that were checked against tabulated enthalpies (of metal halides, carbonyls and RuO₄), all four methods put the way from the gaseous precursor to the film too far uphill, by a mean 1.6 to 1.9 eV a molecule (47% to 57% of the mean size). Their spread doesn't show this error, and how it's shared among the steps is unknown."], "members": [{"member": "D0₂₃-ZrAl₃(110)", "rev-vdW-DF2": 2.01, "r²SCAN+rVV10": 2.17, "optB88-vdW": 2.03, "RPBE": 1.83}, {"member": "ZrSi₂(021)", "note": "On the lowest proposed path DFT couldn't converge this step's saddle, so the barrier is only an estimate, which may be too high or too low.", "rev-vdW-DF2": 2.1, "r²SCAN+rVV10": 2.25, "optB88-vdW": 2.09, "RPBE": 1.89}], "agreement": {"margin": 0.05, "all methods but RPBE": {"on_each_member's_sign": {"agree": 2, "disagree": 0}, "on_each_pair's_order": {"agree": 1, "disagree": 0}}, "all methods": {"on_each_member's_sign": {"agree": 2, "disagree": 0}, "on_each_pair's_order": {"agree": 1, "disagree": 0}}, "r²SCAN+rVV10 against rev-vdW-DF2": {"on_each_member's_sign": {"agree": 2, "disagree": 0}, "on_each_pair's_order": {"agree": 1, "disagree": 0}, "mean_difference": 0.155, "mean_absolute_difference_as_percent_of_the_mean_size": 7.5, "mean_absolute_difference_in_changes_between_members_as_percent_of_their_mean_size": 11.1}, "optB88-vdW against rev-vdW-DF2": {"on_each_member's_sign": {"agree": 2, "disagree": 0}, "on_each_pair's_order": {"agree": 1, "disagree": 0}, "mean_difference": 0.005, "mean_absolute_difference_as_percent_of_the_mean_size": 0.7, "mean_absolute_difference_in_changes_between_members_as_percent_of_their_mean_size": 33.3}, "RPBE against rev-vdW-DF2": {"on_each_member's_sign": {"agree": 2, "disagree": 0}, "on_each_pair's_order": {"agree": 1, "disagree": 0}, "mean_difference": -0.195, "mean_absolute_difference_as_percent_of_the_mean_size": 9.5, "mean_absolute_difference_in_changes_between_members_as_percent_of_their_mean_size": 33.3}}}]}